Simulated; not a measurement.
{"material": "amorphous SiO₂/largely crystalline HfO₂ with an oxide layer of 50% Ge and 50% V, at 3.6×10¹⁴ cations/cm²", "family": "thinner and thicker dipole layers between amorphous silica and largely crystalline hafnia", "design": {"dopant": "V", "codopant": "Ge", "share": 50, "cations": 4}, "added_cations_1e14_per_cm2": {"Ge": 1.81, "V": 1.81}, "method": "Learned potentials made this structure. NEP89 quenched the two films, and PET-MAD relaxed them, and then, with every mass set to 25 u, melted the middle of the stack at 5000 K, held it at 3200 K for 4.5 ps, cooled it to 1400 K in 9 ps and then to 100 K, and relaxed it. r²SCAN at 500 eV (PAW, Γ point, dipole correction) then relaxed it for up to 12 steps, towards 0.12 eV/Å. Atoms tagged 0 stayed where the potentials put them, and those tagged 2 moved as one body. The undoped stacks' and crystalline oxides' values were calculated beforehand in the DFT code, with the same PAW files. A threshold shift is the vacuum step of a blank, which is the same stack with a layer of HfO₂, less this stack's. The blank's layer has as many cations as this one. What HSE06 adds to the blank is taken from a blank with eight. No cell was tested for whether bonds still join the silica to the hafnia.", "check_against_measurements": "At this dose the method failed its check. With La, Al and Y, mean shifts from the blank were 0.165 V off, where predicting no shift gives 0.166, though the three came out in the measured order. From the stack with no layer, which wasn't the check's zero, they were 0.05 V off. The measured values were interpolated or scaled from other doses, and the other elements and quantities are unchecked at this one. No measured shift was compared for Ge. No measured shift was compared for V.", "limits": "There is no silicon channel, gate metal or fixed charge, and the layer was put at the interface by hand. The potentials have no explicit long-range electrostatics. PET-MAD's energies favour large dipoles more than r²SCAN's do, so it probably exaggerates differences between layers. The slab's free faces can set its gap. The melt's height is fixed by an assumed volume for each oxide, which the added thickness mostly repeats.", "note": "This is one small glass. Its step scatters from glass to glass by 0.6 to 1.2 V, depending on the layer, so only the mean of many is a prediction. A state's shares are as the DFT code divides it among the atoms, and another division would give other shares.", "zero_of_the_shifts": "The blank only adds HfO₂ to HfO₂, which should shift nothing, yet its vacuum step lies 0.21 ± 0.05 V from that of the stack with no layer, for an unknown cause. So the zero of these shifts is unsure by about that much, and those from the blank were mostly more negative than the measured ones. This layer's mean shift is negative from the blank and positive from the stack with no layer, so the calculation doesn't show which way it moves a threshold.", "threshold_shift_of_all_cells_V": {"mean": -0.14, "standard_error": 0.072, "cells": 121, "mean_from_the_stack_with_no_layer": 0.063}, "r2SCAN": {"vacuum_step_hafnia_less_silica_eV": -0.189, "slab_gap_eV": 1.917, "highest_filled_state_shares": {"O": 0.95, "Si": 0.0, "Hf": 0.05, "V": 0.0, "Ge": 0.0}, "lowest_empty_state_shares": {"O": 0.24, "Si": 0.0, "Hf": 0.04, "V": 0.71, "Ge": 0.0}, "threshold_shift_V": -0.47, "largest_force_left_eV_per_angstrom": 0.096, "dopants": {"Ge": {"effective_coordination_number": 4.16, "oxygen_bond_angstrom": 1.791, "share_of_its_oxygens_on_Si": 0.0, "share_of_its_oxygens_on_Hf": 1.0}, "V": {"effective_coordination_number": 3.7, "oxygen_bond_angstrom": 1.713, "share_of_its_oxygens_on_Si": 0.22, "share_of_its_oxygens_on_Hf": 0.67}}, "Si_O_Si_bridges": 43, "oxygens_on_one_Si": 10, "O_O_bonds": 0}, "structure_from_the_learned_potentials": {"cell_angstrom": [10.5, 10.5, 28.0], "elements": "O O Si O O Si O O O O Si Si O Si O O Si Si Si O Si O O O Si Si O O O O Si Si O O O O Si O O O O O Si O Si Si O Si O O O O Si O O O O O O O O Si O Si Si Si O O Si O O O O O Hf O O O O O O Hf Hf Hf Hf O Hf Hf O O O O O O O Hf O Hf O O O O O O Hf O Hf Hf O O Hf O Hf O O O O O Hf Hf Hf O O Hf O O O Hf O O O Hf Hf O O Hf O O O O Hf Hf O O O O O O O O V O Ge O Ge V O", "tags": "1001110011011110011100101001010001101000000101000011000101100111111101012112212121111221111122222121122112221122212211111111222211122122121122221111111111111", "positions_angstrom": [[10.024, 4.545, 11.461], [4.109, 6.675, 7.425], [1.584, 4.051, 7.948], [9.175, 10.352, 11.817], [5.654, 6.917, 11.014], [0.87, 3.675, 11.011], [2.352, 7.379, 5.672], [8.678, 5.124, 7.566], [3.598, 2.138, 10.207], [8.713, 3.33, 9.647], [1.629, 8.667, 6.393], [6.754, 7.679, 11.941], [1.955, 7.839, 13.607], [1.406, 9.139, 9.512], [6.389, 1.119, 11.71], [1.655, 8.47, 8.019], [7.398, 9.168, 8.482], [1.489, 8.79, 12.409], [6.395, 2.289, 12.811], [2.367, 3.79, 11.962], [3.836, 0.393, 6.25], [2.869, 3.189, 7.48], [4.661, 3.725, 16.713], [0.127, 3.354, 7.784], [4.498, 5.187, 15.925], [7.943, 5.652, 6.202], [7.91, 9.407, 5.382], [10.307, 9.052, 9.846], [6.96, 10.434, 7.561], [8.647, 0.438, 14.222], [5.672, 6.67, 7.845], [6.789, 10.482, 5.941], [5.194, 10.15, 5.7], [2.063, 0.132, 9.466], [6.104, 9.146, 12.113], [5.534, 3.272, 6.607], [9.419, 8.883, 11.223], [0.074, 8.82, 5.905], [6.182, 8.06, 8.541], [6.534, 6.389, 6.514], [7.602, 4.289, 5.329], [2.514, 9.981, 5.998], [3.943, 3.288, 6.251], [4.7, 10.298, 10.176], [9.007, 8.393, 6.107], [6.124, 10.251, 10.951], [3.984, 0.674, 7.856], [2.973, 6.073, 6.419], [8.116, 2.613, 7.232], [3.692, 1.853, 5.496], [0.423, 2.184, 11.356], [1.542, 4.171, 9.618], [9.042, 3.619, 8.08], [3.614, 4.779, 5.597], [7.008, 1.477, 5.296], [6.808, 8.89, 15.56], [8.846, 6.849, 5.554], [1.231, 10.332, 12.876], [0.548, 7.405, 16.152], [8.65, 8.45, 7.706], [5.913, 5.393, 8.813], [3.587, 0.692, 9.418], [7.871, 2.989, 12.332], [8.487, 3.948, 11.14], [3.892, 3.302, 11.27], [5.84, 5.454, 10.411], [8.191, 7.832, 11.136], [4.468, 4.639, 10.641], [7.038, 2.917, 6.066], [7.36, 9.912, 9.918], [1.665, 5.462, 7.17], [4.921, 2.992, 12.467], [0.745, 5.835, 22.697], [4.288, 5.803, 19.166], [8.318, 3.889, 18.412], [8.385, 7.576, 20.689], [5.664, 0.58, 20.884], [7.014, 2.329, 18.317], [8.429, 2.324, 22.643], [6.942, 5.292, 18.674], [0.739, 2.335, 22.703], [10.205, 1.137, 12.912], [0.365, 5.962, 17.676], [7.46, 6.928, 15.23], [0.201, 7.027, 14.282], [0.738, 9.337, 22.704], [7.137, 4.075, 22.27], [7.471, 7.155, 18.733], [1.08, 5.158, 14.234], [1.597, 4.572, 18.279], [6.953, 6.955, 13.316], [7.22, 9.433, 18.714], [8.385, 4.073, 20.685], [8.429, 9.321, 22.649], [5.664, 4.08, 20.88], [1.887, 7.586, 22.275], [0.414, 0.583, 20.887], [5.865, 9.56, 17.285], [3.135, 7.592, 20.688], [7.722, 3.562, 16.176], [9.038, 5.609, 14.598], [8.385, 0.572, 20.691], [5.664, 7.584, 20.882], [4.0, 2.281, 19.05], [3.538, 7.559, 18.315], [0.412, 7.585, 20.888], [4.549, 2.331, 21.17], [7.135, 7.576, 22.273], [2.924, 8.813, 16.908], [3.42, 5.931, 16.864], [1.885, 0.585, 22.278], [8.434, 5.82, 22.644], [9.8, 2.33, 21.172], [4.317, 9.547, 19.0], [5.988, 2.329, 22.697], [3.18, 9.337, 22.648], [7.268, 4.99, 11.004], [9.526, 2.252, 19.014], [3.437, 4.188, 18.496], [1.002, 9.207, 17.477], [6.173, 2.232, 16.448], [9.915, 4.324, 16.855], [5.911, 5.839, 15.672], [8.614, 0.489, 18.519], [3.136, 4.083, 20.684], [3.185, 5.835, 22.639], [3.183, 2.338, 22.646], [9.802, 5.829, 21.171], [3.828, 4.93, 14.44], [5.608, 7.64, 17.799], [9.491, 5.806, 19.075], [9.798, 9.332, 21.175], [7.134, 0.575, 22.275], [1.864, 0.438, 18.085], [5.992, 5.829, 22.694], [4.552, 5.832, 21.166], [8.425, 7.134, 17.045], [0.414, 4.08, 20.886], [1.454, 7.505, 18.525], [9.969, 9.542, 19.0], [1.89, 4.083, 22.273], [4.548, 9.333, 21.173], [5.987, 9.328, 22.701], [3.135, 0.589, 20.691], [6.312, 2.06, 14.387], [9.792, 10.154, 16.556], [10.447, 8.092, 12.274], [7.411, 0.487, 16.658], [2.105, 8.556, 10.901], [4.732, 0.766, 17.117], [2.392, 4.141, 13.894], [9.927, 2.754, 14.237], [9.217, 3.942, 15.27], [2.244, 2.77, 14.66], [3.496, 0.64, 18.586], [8.488, 9.839, 15.416], [9.09, 8.35, 14.627]]}, "structure_after_r2SCAN": {"cell_angstrom": [10.5, 10.5, 28.0], "elements": "O O Si O O Si O O O O Si Si O Si O O Si Si Si O Si O O O Si Si O O O O Si Si O O O O Si O O O O O Si O Si Si O Si O O O O Si O O O O O O O O Si O Si Si Si O O Si O O O O O Hf O O O O O O Hf Hf Hf Hf O Hf Hf O O O O O O O Hf O Hf O O O O O O Hf O Hf Hf O O Hf O Hf O O O O O Hf Hf Hf O O Hf O O O Hf O O O Hf Hf O O Hf O O O O Hf Hf O O O O O O O O V O Ge O Ge V O", "tags": "1001110011011110011100101001010001101000000101000011000101100111111101012112212121111221111122222121122112221122212211111111222211122122121122221111111111111", "positions_angstrom": [[10.229, 4.335, 11.485], [4.109, 6.675, 7.425], [1.584, 4.051, 7.948], [9.42, 10.187, 11.894], [5.852, 6.831, 11.119], [1.089, 3.515, 11.001], [2.352, 7.379, 5.672], [8.678, 5.124, 7.566], [3.818, 2.062, 10.151], [8.798, 3.245, 9.64], [1.629, 8.667, 6.393], [6.988, 7.589, 12.022], [2.371, 7.496, 13.402], [1.552, 9.043, 9.526], [6.621, 1.047, 11.677], [1.655, 8.47, 8.019], [7.398, 9.168, 8.482], [1.803, 8.469, 12.27], [6.601, 2.141, 12.855], [2.613, 3.616, 11.934], [3.836, 0.393, 6.25], [2.869, 3.189, 7.48], [5.425, 3.221, 16.706], [0.127, 3.354, 7.784], [5.2, 4.67, 15.918], [7.943, 5.652, 6.202], [7.91, 9.407, 5.382], [10.474, 8.983, 9.883], [6.96, 10.434, 7.561], [9.491, 0.127, 14.386], [5.672, 6.67, 7.845], [6.789, 10.482, 5.941], [5.194, 10.15, 5.7], [2.233, 0.018, 9.581], [6.314, 9.061, 12.164], [5.534, 3.272, 6.607], [9.662, 8.72, 11.279], [0.074, 8.82, 5.905], [6.182, 8.06, 8.541], [6.534, 6.389, 6.514], [7.602, 4.289, 5.329], [2.514, 9.981, 5.998], [3.943, 3.288, 6.251], [4.869, 10.211, 10.192], [9.007, 8.393, 6.107], [6.289, 10.157, 10.992], [3.984, 0.674, 7.856], [2.973, 6.073, 6.419], [8.116, 2.613, 7.232], [3.692, 1.853, 5.496], [0.73, 1.981, 11.211], [1.658, 4.133, 9.61], [9.042, 3.619, 8.08], [3.614, 4.779, 5.597], [7.008, 1.477, 5.296], [7.57, 8.546, 15.57], [8.846, 6.849, 5.554], [1.669, 10.032, 12.713], [1.35, 6.918, 16.146], [8.65, 8.45, 7.706], [5.913, 5.393, 8.813], [3.738, 0.592, 9.444], [7.925, 3.033, 12.33], [8.658, 3.884, 11.138], [4.129, 3.128, 11.294], [6.076, 5.414, 10.42], [8.38, 7.759, 11.153], [4.856, 4.439, 10.798], [7.038, 2.917, 6.066], [7.49, 9.842, 9.926], [1.665, 5.462, 7.17], [4.998, 2.68, 12.591], [1.742, 5.26, 22.682], [5.222, 5.227, 19.136], [9.219, 3.378, 18.403], [9.382, 7.002, 20.673], [6.662, 0.006, 20.868], [7.805, 1.948, 18.33], [9.426, 1.75, 22.627], [7.906, 4.807, 18.751], [1.737, 1.761, 22.687], [10.695, 0.868, 12.807], [1.398, 5.346, 17.632], [8.055, 6.562, 15.222], [0.803, 6.63, 14.32], [1.735, 8.763, 22.688], [8.134, 3.501, 22.254], [8.385, 6.67, 18.728], [1.686, 4.75, 14.319], [2.475, 3.844, 18.236], [7.32, 6.868, 13.378], [8.129, 8.913, 18.75], [9.382, 3.499, 20.669], [9.426, 8.747, 22.633], [6.661, 3.506, 20.864], [2.884, 7.012, 22.259], [1.412, 0.008, 20.871], [6.728, 9.076, 17.354], [4.132, 7.018, 20.672], [8.498, 3.07, 16.146], [9.589, 5.266, 14.497], [9.382, -0.002, 20.675], [6.661, 7.009, 20.866], [4.935, 1.716, 19.051], [4.459, 6.998, 18.345], [1.41, 7.011, 20.872], [5.546, 1.757, 21.154], [8.133, 7.002, 22.258], [3.842, 8.263, 16.93], [4.168, 5.425, 16.903], [2.882, 0.011, 22.262], [9.431, 5.246, 22.628], [10.797, 1.756, 21.156], [5.238, 8.996, 19.009], [6.985, 1.754, 22.682], [4.178, 8.763, 22.632], [7.584, 5.057, 10.874], [10.41, 1.702, 18.957], [4.328, 3.599, 18.539], [1.92, 8.622, 17.469], [6.952, 1.771, 16.504], [10.716, 3.932, 16.702], [6.612, 5.294, 15.592], [9.581, -0.098, 18.535], [4.133, 3.509, 20.668], [4.183, 5.261, 22.623], [4.18, 1.764, 22.63], [10.799, 5.255, 21.156], [4.398, 4.47, 14.503], [6.509, 7.119, 17.764], [10.519, 5.25, 19.012], [10.795, 8.758, 21.159], [8.131, 0.001, 22.259], [2.745, -0.134, 18.122], [6.989, 5.255, 22.678], [5.55, 5.258, 21.15], [9.139, 6.666, 16.963], [1.411, 3.506, 20.87], [2.376, 6.934, 18.515], [10.906, 8.944, 19.001], [2.887, 3.509, 22.257], [5.545, 8.758, 21.157], [6.984, 8.754, 22.685], [4.132, 0.015, 20.675], [6.727, 1.776, 14.396], [10.635, 9.625, 16.614], [10.74, 7.862, 12.207], [8.266, 0.043, 16.741], [2.338, 8.256, 10.733], [5.575, 0.244, 17.13], [2.963, 3.714, 13.902], [10.469, 2.526, 13.987], [9.87, 3.621, 15.178], [2.744, 2.315, 14.598], [4.369, 0.081, 18.631], [9.285, 9.454, 15.5], [9.782, 7.962, 14.663]]}, "run_times": ["melt and quench of 2 cells with the learned potential PET-MAD, 64 runs (157 atoms): 1,964 to 4,456 s each on 4 vCPUs (AMD EPYC, Intel Xeon).", "r²SCAN relaxation, 128 runs (157 atoms): 90 to 927 s each on 16 vCPUs (AMD EPYC, Intel Xeon).", "HSE06 single point, 4 runs (157 atoms): 409 to 701 s each on 16 vCPUs (AMD EPYC)."]}